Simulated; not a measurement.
{"formula": "AgCrO2", "space_group": "R-3m", "property": "lattice thermal conductivity", "of": {"temperature_K": 300}, "method": {"name": "the phonons' Boltzmann equation with three-phonon, four-phonon and isotope scattering but none by spins, and wave-like tunnelling between branches, on forces from r²SCAN+U", "program": "The DFT code, phono3py 4.13 and FourPhonon 1.3, with our own scripts for the force constants", "known_error": "In our test of r²SCAN near 300 K on 44 crystals that are bonded in three dimensions, it lay typically 13% above single crystals' measured values and 50% above polycrystals', and one in ten was off by a factor of 2. None of those was a metal or a magnet, or held hydrogen."}, "notes": ["The crystal is taken as perfectly ordered, and any mixing of its elements on one kind of site, as in a solid solution, would usually lower the conductivity, and greatly if their masses differ widely.", "The conductivity is a mean over directions, for the perfect lattice as it is at 0 K, whether or not that survives to this temperature.", "The force constants were fitted to the forces in 78 randomly displaced supercells, with Born charges found by perturbation theory with PBEsol+U, on the crystal as relaxed in that, with a U of 2.8 eV on Cr.", "The forces are those of the antiferromagnetic state that was calculated, at 0 K. Heat that the spins carry is left out, and so is their scattering of phonons. That scattering would lower the lattice's part, above all where the spins are disordered. In our test at 300 K, MnF₂, MnO and MnTe, and NiO and Fe₂O₃ with a U, came out at 0.7 to 1.4 times their measured conductivities, but Cr₂O₃ at 3.4 times.", "The strongest bonds set the cubic forces' share, which says little of a loosely held atom.", "The carriers' medians are weighted by the heat that each mode carries, and that of the free path needn't be the product of the other two. These medians follow whichever modes still carry the heat, so more scattering can raise them.", "Branches are counted from the lowest at each wavevector.", "The phonons' mesh has 3,969 wavevectors, and a listed mode's share of the heat is that of all its equivalent wavevectors together. The modes nearest Γ also stand for the longer waves that the mesh misses, so their shares, and those of the lowest frequencies, depend on the mesh.", "The grains' walls are taken to scatter every phonon. The values by axis within one grain have the bulk crystal's tunnelling.", "The heat capacity and the diffusivity too are the vibrations' alone.", "Wavevectors q are in the reciprocal axes of the conventional cell.", "The remaining notes are on the crystal's structure and ground state.", "In our tests on oxides, the gap in r²SCAN with a U missed measured ones by 0.5 eV on average, and was about as often too wide as too narrow.", "r²SCAN+U can choose the wrong magnetic order, or give one to a crystal that really has none."], "caution": "Some of these results are doubtful; see the notes after them.", "values": {"conductivity_W_per_m_K": 52, "conductivity_by_axis_W_per_m_K": {"a": 57, "b": 57, "c": 42}, "isotopically_pure_conductivity_W_per_m_K": 53, "conductivity_in_100_nm_grains_W_per_m_K": 29, "conductivity_by_axis_within_one_100_nm_grain_W_per_m_K": {"a": 34, "b": 34, "c": 20}, "frequency_below_which_heat_is_carried_in_100_nm_grains_cm-1": {"50%": 169, "90%": 333}, "percent_of_heat_by_the_lowest_three_branches_in_100_nm_grains": 33, "lattice_thermal_diffusivity_mm2_per_s": 20, "isochoric_heat_capacity_MJ_per_m3_K": 2.64, "heat_carriers": {"median_free_path_nm": 61, "median_speed_km_per_s": 4.3, "median_lifetime_ps": 13, "percent_of_heat_capacity_that_carries_half_the_heat": 5.2}, "frequency_below_which_heat_is_carried_cm-1": {"50%": 132, "90%": 301}, "percent_of_heat_by_frequency_cm-1": {"0 to 50": 16, "50 to 100": 21, "100 to 150": 21, "150 to 200": 13, "200 to 250": 10, "250 to 300": 9, "300 to 350": 5, "over 350": 5}, "percent_of_heat_by_branch": {"1": 13, "2": 10, "3": 22, "4": 22, "5": 22, "6": 9, "7 to 12": 2}, "modes_that_carry_the_most_heat": [{"branch": 1, "at": "q = (1/21, 0, 0)", "equivalent_wavevectors": 6, "frequency_cm-1": 10, "speed_km_per_s": 1.7, "lifetime_ps": 1300, "percent_of_heat": 1.8}, {"branch": 3, "at": "q = (0, 1/21, 1/3)", "equivalent_wavevectors": 6, "frequency_cm-1": 51, "speed_km_per_s": 6.6, "lifetime_ps": 96, "percent_of_heat": 1.7}, {"branch": 3, "at": "q = (1/21, 0, 1/3)", "equivalent_wavevectors": 6, "frequency_cm-1": 51, "speed_km_per_s": 6.7, "lifetime_ps": 81, "percent_of_heat": 1.5}, {"branch": 3, "at": "q = (0, 0, 1/3)", "equivalent_wavevectors": 2, "frequency_cm-1": 48, "speed_km_per_s": 7.9, "lifetime_ps": 140, "percent_of_heat": 1.5}, {"branch": 2, "at": "q = (0, 0, 1/3)", "equivalent_wavevectors": 2, "frequency_cm-1": 9, "speed_km_per_s": 1.6, "lifetime_ps": 2300, "percent_of_heat": 1.0}, {"branch": 1, "at": "q = (0, 0, 1/3)", "equivalent_wavevectors": 2, "frequency_cm-1": 9, "speed_km_per_s": 1.6, "lifetime_ps": 2300, "percent_of_heat": 1.0}, {"branch": 4, "at": "q = (1/21, 1/21, 4/3)", "equivalent_wavevectors": 12, "frequency_cm-1": 96, "speed_km_per_s": 6.8, "lifetime_ps": 35, "percent_of_heat": 0.9}, {"branch": 2, "at": "q = (1/21, 1/21, 1/3)", "equivalent_wavevectors": 12, "frequency_cm-1": 43, "speed_km_per_s": 4.3, "lifetime_ps": 74, "percent_of_heat": 0.9}], "heat_capacity_weighted_anharmonic_linewidth_percent_of_frequency": 0.59, "cubic_forces_at_classical_thermal_displacements_percent_of_harmonic": 15, "four_phonon_percent_of_heat_carrying_phonons_scattering": 14, "tunnelling_percent_of_conductivity": 0}, "structure": {"cell": {"a": 2.996, "c": 18.548}, "sites": [["Ag", "3a", 0, 0, 0], ["Cr", "3b", 0, 0, 0.5], ["O", "6c", 0, 0, 0.1131]], "relaxed_in": "r²SCAN+U (U = 1 eV on Cr)", "starting_structure": "a measured one from the Crystallography Open Database"}, "ground_state": {"method": "r²SCAN+U", "program": "dft", "energy_above_hull_meV_per_atom": 0, "magnetic_order": "antiferromagnetic"}, "notes_on_the_results": {"notes": ["The conductivity would be 40% higher without four-phonon scattering, and 5% lower in the relaxation-time approximation. The rise without four-phonon scattering is more than those collisions' share suggests, partly since it rests on modes with little other scattering, which are sampled coarsely.", "Our own correction for the longest sound waves, which phono3py's mesh samples poorly, gives 4% of the conductivity.", "By the fitted force constants, the lowest optical mode at Γ is 89 cm⁻¹, moving the atoms mostly perpendicular to c, with 44% of its kinetic energy on Ag, 38% on Cr and 18% on O; and the lowest mode of the waves that double the cell, at q = (0, 0, 3/2), is 40 cm⁻¹, moving the atoms mostly perpendicular to c, with 63% of its kinetic energy on Cr and 37% on O. Under 40 cm⁻¹ the fit can be off by tens of cm⁻¹, and can hide a weak instability.", "A separate calculation of its harmonic spectrum, by frozen waves, found no imaginary mode at its own wavevectors."]}, "run_times": {"this_property": ["Drawing of randomly displaced supercells: 1 s on 4 vCPUs (AMD EPYC).", "r²SCAN+U single point, 74 runs (spin-polarised): from 15 s (24 atoms, 8 k-points) to 45 s (40 atoms, 6 k-points) on 4 vCPUs (AMD EPYC), summing to 31 min.", "r²SCAN+U single point, 8 runs (spin-polarised): from 12 s (32 atoms, 12 k-points) to 34 s (40 atoms, 24 k-points) on 16 vCPUs (AMD EPYC), summing to 2.5 min.", "PBEsol+U single point, 2 runs (8 atoms, spin-polarised): 8 s (400 k-points) and 9 s (121 k-points) on 4 vCPUs (AMD EPYC).", "PBEsol+U relaxation (8 atoms, 121 k-points, spin-polarised, 5 steps): 14 s on 4 vCPUs (AMD EPYC).", "PBEsol+U single point with band energies, 3 runs (8 atoms, 400 k-points, spin-polarised): from 8 s (bands at 15 k-points) to 16 s (bands at 90 k-points) on 4 vCPUs (AMD EPYC), summing to 37 s.", "PBEsol+U DFPT permittivity and Born charges with their ground state (8 atoms, 196 k-points, 448-point k-mesh for the field's response in a reduced basis, 1,600-point k-mesh for the sum of the electric susceptibility, spin-polarised): 3.6 min on 16 vCPUs (AMD EPYC).", "phono3py and FourPhonon, phonon Boltzmann transport with three-phonon scattering and randomly sampled four-phonon processes, after a fit of force constants to given forces (4 atoms, 3,969 three-phonon q-points): 6.1 min on 16 vCPUs (Intel Xeon).", "Together these used 5.4 vCPU-hours."]}}